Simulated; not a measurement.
{"formula": "Tl2BaPuCl8", "space_group": "P2/m", "property": "effective masses", "method": {"name": "r²SCAN+rVV10 without spin–orbit coupling or phonons, as the bare bands' conductivity masses, averaged over each edge's carriers at 300 K", "program": "The DFT code and BoltzTraP2 26.3.1", "known_error": "We have no test on magnets or on bands as narrow as its electrons', whose masses depend strongly on the functional, and whose real carriers often hop as small polarons."}, "notes": ["A carrier's mass is the harmonic mean over directions.", "The distance to the next band is the least at one k-point, among the states within 0.1 eV of the edge.", "A density-of-states mass is that of one band with both spins which would hold as many carriers.", "The moments are held in their order, which a real crystal may have lost at 300 K. Another order, even of nearly the same energy, can halve or double a heavy mass.", "Values are capped at 50 mₑ. A heavier mass is only rough, and the interpolation's noise can make it far too light.", "In reality an actinide's 5f bands are much changed by spin–orbit coupling and by correlation, which are left out, so the figures for any edge that is made of them are only a rough guide.", "Coordinates of k are in the reciprocal axes of the conventional cell.", "The remaining notes are on the crystal's structure and ground state.", "A partly filled 5f shell has several states in r²SCAN, and a calculation can end in one that is up to 0.1 eV per atom above the lowest, with another gap and another ranking of the magnetic orders.", "r²SCAN puts the filled 5f levels of plutonium too high and the empty ones too low, so the real gap may be much wider than r²SCAN's, as it was by 1.5 to 2 eV in our tests of three dioxides.", "r²SCAN+rVV10 can choose the wrong magnetic order, or give one to a crystal that really has none."], "caution": "Some of these results are doubtful; see the notes after them.", "structure": {"cell": {"a": 4.858, "b": 9.879, "c": 7.47, "beta": 91.05}, "sites": [["Tl", "2i", 0, 0.2502, 0], ["Ba", "1g", 0.5, 0, 0.5], ["Pu", "1h", 0.5, 0.5, 0.5], ["Cl", "2m", -0.0054, 0, 0.247], ["Cl", "2n", -0.0024, 0.5, 0.2977], ["Cl", "4o", 0.4957, 0.2826, 0.718]], "relaxed_in": "r²SCAN+rVV10", "starting_structure": "a calculated one from the Alexandria database"}, "values": {"electron_mass_mₑ": 8.6, "electron_masses_by_direction_mₑ": {"at 3° from a": 3.4, "at 3° from the normal to the ab plane": 21, "along b": "over 50"}, "electron_density_of_states_mass_mₑ": 6.0, "effective_density_of_conduction_states_at_300_K_per_cm3": 3.7e+20, "conduction_bottom_at": "zone-boundary point k = (0.5, 0.5, −0.5)", "distance_to_the_next_conduction_band_of_its_spin_eV": 0.0, "distance_to_the_conduction_bottom_of_the_other_spin_eV": 1.29, "hole_mass_mₑ": 1.1, "hole_masses_by_direction_mₑ": {"at 13° from c": 0.75, "along b": 1.5, "at 13° from the normal to the bc plane": 1.7}, "hole_density_of_states_mass_mₑ": 0.87, "effective_density_of_valence_states_at_300_K_per_cm3": 2e+19, "valence_top_at": "zone-boundary point k = (0, 0, 0.5)", "distance_to_the_next_valence_band_of_its_spin_eV": 0.3, "distance_to_the_valence_top_of_the_other_spin_eV": 0.03}, "ground_state": {"method": "r²SCAN+rVV10", "program": "dft", "energy_above_hull_meV_per_atom": 57, "magnetic_order": "ferromagnetic", "kind_of_order_is_decided_in_this_method": false}, "notes_on_the_results": {"notes": ["Electrons, whose edge lies at the zone-boundary point k = (0.5, 0.5, −0.5): 3.35 mₑ at 3° from a, 20.7 at 3° from the normal to the ab plane and 370 along b, with a harmonic mean of 8.59. Their density-of-states mass, that of one band with both spins which would hold as many carriers as all their valleys do, is 6.00 mₑ. At the edge's own wavevector, the next band of its spin lies 0.08 eV higher. Among the states within 0.1 eV of the edge, that vertical distance falls to zero. The other spin's edge lies about 1.29 eV higher.", "The gap of these bands, 0.26 eV, is well under HSE06's, 0.91, so their edges may be other states than the real ones, or have other shapes.", "The remaining notes are on the crystal's structure and ground state.", "The crystal's relaxation moved far from the starting structure.", "The crystal's strongest bonds, judged by their lengths, formed layers before its relaxation, and now form a three-dimensional network.", "The ground state's moments on plutonium are the spins alone, without the orbital moments that spin–orbit coupling brings. The real moments on plutonium, and their order, may be quite different, or they may vanish.", "The magnetic order is undecided, since the lowest states are too close to rank with confidence.", "The magnetic order is in doubt, since the runs that ranked the orders may have filled the orbitals differently."]}, "run_times": {"this_property": ["r²SCAN+rVV10 single point with band energies, 5 runs (12 atoms, 108 k-points, spin-polarised): from 91 s to 3.7 min (both of those: bands at 320 k-points) on 16 vCPUs (Intel Xeon), summing to 12 min.", "BoltzTraP2, band interpolation and Boltzmann transport (12 atoms, 6 bands, 563 irreducible k-points): 4 s on 4 vCPUs (AMD EPYC).", "Together these used 3.2 vCPU-hours."]}}